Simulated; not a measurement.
{"formula": "Fe5Ni5Cu2", "space_group": "C2/m", "property": "magnetocrystalline anisotropy and orbital moments", "method": {"name": "r²SCAN with spin–orbit coupling, in the projected form, by second variation, summed by tetrahedra, without the spins' canting", "program": "dft", "known_error": "On 20 ferromagnetic metals in our tests, given their measured structures and orders, it had the measured easy direction for 16 and the anisotropy constant within a factor of two for 10, but another order can reverse its sign. r²SCAN has no unique form for spins that can tilt. On 60 random magnets with small cells, in the DFT code but with smearing, older PAW data and coarser k-meshes, the spin–orbit part in its multicollinear form, which we trust less, differed from the projected form's by a median of 21%, and had the other sign for 6."}, "notes": ["The anisotropy field is 2K/M, the magnetic hardness is √(K/μ₀M²), and the bound on the energy product is for a coercivity as large as that field.", "The anisotropy is for 0 K, and includes the dipolar energy. We haven't tested the orbital moments against measurements.", "An element's sites are numbered as they come in the structure.", "The remaining notes are on the crystal's structure and ground state.", "r²SCAN puts the magnetic metals Cr, Fe and Co too low in energy beside many of their compounds, so one that has been made can seem unstable, most of all where that element is among its competing phases.", "r²SCAN can give a metal moments that are too large, or that the real one lacks, and can choose the wrong order."], "structure": {"cell": {"a": 10.776, "b": 3.489, "c": 8.061, "beta": 116.88}, "sites": [["Fe", "2a", 0, 0, 0], ["Fe", "4i", 0.0819, 0, 0.7528], ["Fe", "4i", 0.2474, 0, 0.2452], ["Ni", "2d", 0, 0.5, 0.5], ["Ni", "4i", 0.332, 0, 0.9992], ["Ni", "4i", 0.4178, 0, 0.7518], ["Cu", "4i", 0.1666, 0, 0.5001]], "relaxed_in": "r²SCAN", "starting_structure": "a calculated one from the Alexandria database"}, "values": {"anisotropy_constant_MJ_per_m3": 0.097, "anisotropy_energy_meV_per_magnetic_atom": 0.0082, "easy_axis": "[0.08 0 1]", "hard_axis": "[1 0 0.48]", "direction_is_clear_of_the_k_point_error": true, "anisotropy_field_T": 0.16, "magnetic_hardness_parameter": 0.23, "bound_on_the_energy_product_kJ_per_m3": 175, "spin_magnetisation_T": 1.55, "orbital_moments_μB": {"spins along [0.08 0 1]": {"Fe1": 0.045, "Fe2": 0.054, "Fe3": 0.056, "Ni1": 0.057, "Ni2": 0.047, "Ni3": 0.048, "Cu": 0.006}, "spins along b": {"Fe1": 0.054, "Fe2": 0.049, "Fe3": 0.05, "Ni1": 0.056, "Ni2": 0.044, "Ni3": 0.047, "Cu": 0.007}}}, "ground_state": {"method": "r²SCAN", "program": "dft", "energy_above_hull_meV_per_atom": 69, "magnetic_order": "ferromagnetic"}, "notes_on_the_results": {"notes": ["Spin–orbit coupling is added to the collinear state by second variation. In r²SCAN the spin moments within atomic spheres are Fe1 2.89, Fe2 3.02, Fe3 3.01, Ni1 0.81, Ni2 0.75, Ni3 0.75, Cu 0.07 μB. The magnetic atoms are taken to be those of Fe1, Fe2, Fe3, Ni1, Ni2 and Ni3.", "The easiest direction is [0.08 0 1]. Spins along b cost 0.0082 meV per magnetic atom more, and along [1 0 0.48], the hardest, 0.0573. The barrier between the first two is K = 0.097 MJ/m³, to within about 0.015 from the k-points and how they are summed.", "In meV per magnetic atom, the energy along b less that along [0.08 0 1] is made of +0.0179 from spin–orbit coupling in second variation with smearing, −0.0026 from removing the smearing and −0.0071 from the dipolar fields between the atoms (without a sample's shape). Half the change in each element's spin–orbit energy is Fe +0.0288, Ni −0.0022, Cu −0.0084. That splits what two elements cause together equally between them, and would add up to the first part if second order were exact.", "Orbital moments are means over a site's atoms, projected on orthogonalised (Löwdin) atomic orbitals, in second variation, and positive where parallel to the atom's spin.", "The dipolar part is summed over the spin density of the run without spin–orbit coupling. It leaves out each atom's field on itself, taking an atom to be all the points that lie nearest to it. With touching spheres as the atoms, it would be −0.0069 meV per magnetic atom, in place of −0.0071.", "In its projected form, r²SCAN sees the spin density only along the direction that is being tested, so a tilt of the spins away from that direction has no exchange field. Symmetry lets the spins cant when they lie along some of these directions. The projected form leaves out the energy of that canting, which can exceed the whole anisotropy, and reverse its sign.", "The finest k-mesh has 2,304 points. The directions' energies are summed on it by tetrahedra, which have no smearing but converge more slowly with the k-mesh. The density, the spin and orbital moments and the elements' shares have a Gaussian smearing of 0.1 eV. The PAW data and the cutoff, of 561 eV, are the defaults of the DFT code."]}, "run_times": {"this_property": ["r²SCAN single point (12 atoms, 288 k-points, spin-polarised): 32 s on 8 vCPUs (Intel Xeon).", "NumPy and SciPy, dipolar sum over the spin density: 4 s on 8 vCPUs (Intel Xeon).", "r²SCAN single point with force-theorem magnetic anisotropy, continued from the converged state (12 atoms, 288 k-points, 2,304-point k-mesh for the non-self-consistent bands, spin-polarised): 5.7 min on 8 vCPUs (Intel Xeon).", "Together these used 50 vCPU-minutes."]}}